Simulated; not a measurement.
{"formula": "UVO5", "space_group": "Pbcm", "property": "effective masses", "method": {"name": "r²SCAN+U without spin–orbit coupling or phonons, as the bare bands' conductivity masses, averaged over each edge's carriers at 300 K", "program": "The DFT code and BoltzTraP2 26.3.1"}, "notes": ["A carrier's mass is the harmonic mean over directions.", "The distance to the next band is the least at one k-point, among the states within 0.1 eV of the edge.", "The moments are held in their order, which a real crystal may have lost at 300 K. Another order, even of nearly the same energy, can halve or double a heavy mass.", "Values are capped at 50 mₑ. A heavier mass is only rough, and the interpolation's noise can make it far too light.", "These masses can depend strongly on the U, and with the same U two codes differed by a quarter in one of our tests. Real carriers in such a crystal may hop as small polarons, which are left out.", "In reality an actinide's 5f bands are much changed by spin–orbit coupling and by correlation, which are left out, so the figures for any edge that is made of them are only a rough guide.", "The remaining notes are on the crystal's structure and ground state.", "The ground state's moments on uranium are the spins alone, without the orbital moments that spin–orbit coupling brings. The real moments on uranium, and their order, may be quite different, or they may vanish.", "In our tests on UO₂, CeO₂ and CeF₃, the gap in r²SCAN+U was about 1 to 3 eV too narrow (against the measured gaps in Chen and Kaltsoyannis, J. Phys. Chem. C 126, 11426, 2022; Lukens et al., Chemical Science, 2023; and Itoh et al., Journal of Luminescence, 2009).", "With spin–orbit coupling a gap in r²SCAN+U is usually too narrow, so it needn't be nearer the real one than the gap without.", "r²SCAN+U can choose the wrong magnetic order, or give one to a crystal that really has none."], "caution": "Some of these results are doubtful; see the notes after them.", "values": {"electron_mass_mₑ": 1.1, "electron_masses_by_direction_mₑ": {"along c": 0.65, "along b": 0.88, "along a": "over 50"}, "electron_density_of_states_mass_mₑ": 3.7, "effective_density_of_conduction_states_at_300_K_per_cm3": 1.8e+20, "distance_to_the_next_conduction_band_of_its_spin_eV": 0.0, "hole_mass_mₑ": "over 50", "hole_masses_by_direction_mₑ": {"along a": 46, "along c": "over 50", "along b": "over 50"}, "hole_density_of_states_mass_mₑ": 26, "effective_density_of_valence_states_at_300_K_per_cm3": 3.4e+21, "distance_to_the_next_valence_band_of_its_spin_eV": 0.0}, "structure": {"cell": {"a": 4.14, "b": 12.382, "c": 7.207}, "sites": [["U", "4d", -0.0139, 0.026, 0.25], ["V", "4c", 0.1173, 0.25, 0], ["O", "4c", 0.4995, 0.25, 0], ["O", "4d", -0.025, 0.7171, 0.25], ["O", "4d", 0.513, 0.526, 0.25], ["O", "8e", -0.0176, 0.6037, 0.541]], "relaxed_in": "r²SCAN+U (U = 1 eV on uranium and 1 eV on V)", "starting_structure": "a measured one from the Crystallography Open Database"}, "ground_state": {"method": "r²SCAN+U", "program": "dft", "energy_above_hull_meV_per_atom": 0, "magnetic_order": "antiferromagnetic"}, "notes_on_the_results": {"notes": ["Electrons: 0.65 mₑ along c, 0.88 along b and 1400 along a, with a harmonic mean of 1.12. Their density-of-states mass, with all bands and valleys, is 3.71 mₑ. Two bands of one spin meet at the edge.", "Holes: 46.5 mₑ along a, 61 along c and 200 along b, with a harmonic mean of 70. Their density-of-states mass, with all bands and valleys, is 26.2 mₑ. At the edge's own wavevector, the next band of its spin lies 0.02 eV lower. Among the states within 0.1 eV of the edge, that vertical distance falls to zero.", "The gap of these bands, 1.07 eV, is well under HSE06's, 2.24, so their edges may be other states than the real ones, or have other shapes.", "The magnetic cell is twice as large as the crystal's primitive cell. That folds the bands, so the next band can be the same one, brought from another wavevector.", "A check of the slopes at some points suggests that the interpolation makes the holes about 11% too heavy.", "The remaining notes are on the crystal's structure and ground state.", "The ground state's band edges weren't searched for again with spin–orbit coupling, so its gap with that may be too wide."], "on_the_method": {"known_error": "We have no test on magnets or on bands as narrow as its holes', whose masses depend strongly on the functional and the U, and whose real carriers often hop as small polarons."}}, "run_times": {"this_property": ["r²SCAN+U single point with band energies, 8 runs (56 atoms, 75 k-points, spin-polarised): from 1.7 min (bands at 1 k-point) to 8.8 min (bands at 228 k-points) on 16 vCPUs (AMD EPYC), summing to 51 min.", "BoltzTraP2, band interpolation and Boltzmann transport (56 atoms, 16 bands, 329 irreducible k-points): 6 s on 4 vCPUs (AMD EPYC).", "Together these used 14 vCPU-hours."]}}